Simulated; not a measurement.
{"material": "amorphous SiO₂/largely crystalline HfO₂ with an oxide layer of 50% Dy and 50% Nd", "family": "dipole layers between amorphous silica and largely crystalline hafnia", "design": {"dopant": "Dy", "codopant": "Nd", "share": 50}, "added_cations_1e14_per_cm2": {"Dy": 3.63, "Nd": 3.63}, "method": "Learned potentials made this structure. NEP89 quenched the two films, and PET-MAD relaxed them, and then, with every mass set to 25 u, melted the middle of the stack at 5000 K, held it at 3200 K for 4.5 ps, cooled it to 1400 K in 9 ps and then to 100 K, and relaxed it. r²SCAN in our DFT code at 500 eV (PAW, Γ point, dipole correction) then relaxed it for up to 12 steps, towards 0.12 eV/Å. Atoms tagged 0 stayed where the potentials put them, and those tagged 2 moved as one body. The undoped stacks' and crystalline oxides' values were calculated beforehand in our DFT code, with the same PAW files. A threshold shift is the vacuum step of a blank, which is the same stack with a layer of HfO₂, less this stack's. The learned potential is poor for open 4f shells, so it melted Y in place of Dy, and only the DFT relaxation tells the two apart. There Dy is trivalent, with its 4f electrons held in the core, so their levels are left out of the gap. The learned potential is poor for open 4f shells, so it melted La in place of Nd, and only the DFT relaxation tells the two apart. There Nd is trivalent, with its 4f electrons held in the core, so their levels are left out of the gap.", "check_against_measurements": "This method missed its check: for six elements, differences between mean shifts were 0.32 V off, where 0.25 was allowed and predicting no change gives 0.44. That supports a large change's direction, and not its size. The other quantities are unchecked. Measured with Dy alone, in other stacks: about −0.25 V from a 1 nm cap, of which an unknown share reached the interface (Van Elshocht et al., Journal of Vacuum Science and Technology B 27, 209, 2009). No measured shift was compared for Nd.", "limits": "There is no silicon channel, gate metal or fixed charge, and the layer was put at the interface by hand. The potentials have no explicit long-range electrostatics. PET-MAD's energies favour large dipoles more than r²SCAN's do, so it probably exaggerates differences between layers. The slab's free faces can set its gap. The melt's height is fixed by an assumed volume for each oxide, which the added thickness mostly repeats.", "note": "This is one small glass. Its step scatters from glass to glass by 0.6 to 1.2 V, depending on the layer, so only the mean of many is a prediction. A state's shares are as our DFT code divides it among the atoms, and another division would give other shares.", "caution": "Some of these results are doubtful; see the notes after them.", "zero_of_the_shifts": "The blank only adds HfO₂ to HfO₂, which should shift nothing, yet its vacuum step lies 0.26 ± 0.05 V from that of the stack with no layer, for an unknown cause. So the zero of these shifts is unsure by about that much, and those from the blank were mostly more negative than the measured ones.", "threshold_shift_of_all_cells_V": {"mean": -0.592, "standard_error": 0.069, "cells": 128, "mean_from_the_stack_with_no_layer": -0.327}, "r2SCAN": {"vacuum_step_hafnia_less_silica_eV": 0.107, "slab_gap_eV": 3.68, "highest_filled_state_shares": {"O": 0.95, "Si": 0.0, "Hf": 0.05, "Dy": 0.0, "Nd": 0.01}, "lowest_empty_state_shares": {"O": 0.66, "Si": 0.3, "Hf": 0.0, "Dy": 0.03, "Nd": 0.0}, "threshold_shift_V": -1.734, "largest_force_left_eV_per_angstrom": 0.843, "dopants": {"Dy": {"effective_coordination_number": 5.29, "oxygen_bond_angstrom": 2.281, "share_of_its_oxygens_on_Si": 0.77, "share_of_its_oxygens_on_Hf": 0.45}, "Nd": {"effective_coordination_number": 6.59, "oxygen_bond_angstrom": 2.456, "share_of_its_oxygens_on_Si": 0.38, "share_of_its_oxygens_on_Hf": 0.67}}, "Si_O_Si_bridges": 39, "oxygens_on_one_Si": 17, "O_O_bonds": 0}, "structure_from_the_learned_potentials": {"cell_angstrom": [10.5, 10.5, 29.0], "elements": "O O O Si O Si Si Si O O O O O O Si O Si Si O O O O O O Si O Si O O Si Si Si O Si O O O Si Si O O O O O O O O Si O O O Si O Si O O O O O O Si O Si O Si O Si O Si O Si O O O O O O O Hf O O O O O O Hf Hf Hf O Hf O Hf O O Hf O O O O O O O O O O Hf O O Hf O O O O Hf O Hf Hf O O O O Hf O Hf O O Hf O O O Hf Hf O O Hf Hf Hf Hf O Hf Hf O O Hf O Dy O O Nd Nd O O O O O O Dy Dy O O Nd Nd Dy O", "tags": "10100011111111100111100011000101010111110011101110101110000000100111000011211211212212221111122212121121122211221111222221211221111121222221222111111111111111111111", "positions_angstrom": [[5.65, 7.419, 11.484], [4.009, 0.845, 5.633], [9.423, 8.646, 10.19], [4.506, 9.771, 5.748], [3.148, 3.468, 6.1], [2.521, 4.906, 6.697], [3.965, 5.124, 9.545], [8.406, 3.005, 9.008], [10.194, 9.648, 13.596], [8.182, 9.065, 15.269], [4.254, 2.426, 18.953], [7.82, 8.622, 12.468], [3.283, 6.331, 10.349], [2.911, 3.791, 13.957], [6.725, 1.613, 13.792], [4.399, 2.02, 7.993], [7.486, 9.611, 5.939], [5.042, 2.418, 9.433], [3.654, 3.875, 16.479], [4.482, 1.237, 10.521], [7.767, 6.747, 10.381], [7.993, 0.663, 5.798], [10.472, 0.589, 6.183], [8.596, 8.468, 5.525], [6.077, 8.497, 12.613], [2.926, 6.175, 15.204], [9.773, 7.464, 6.081], [3.448, 8.718, 5.037], [9.188, 4.302, 8.21], [4.706, 10.129, 10.705], [3.411, 1.947, 6.696], [3.719, 4.767, 15.027], [0.634, 7.739, 5.192], [0.944, 10.269, 14.506], [2.069, 1.305, 7.354], [2.102, 7.565, 12.287], [1.037, 4.153, 11.607], [8.8, 7.641, 11.281], [10.116, 3.252, 11.75], [2.166, 0.597, 13.726], [2.666, 6.396, 5.989], [0.243, 10.16, 8.578], [1.35, 7.914, 9.66], [3.961, 3.552, 10.069], [9.315, 4.02, 12.92], [9.349, 5.873, 6.008], [5.91, 9.815, 9.674], [2.524, 7.74, 10.779], [3.456, 9.128, 10.519], [8.902, 1.745, 8.076], [6.675, 2.76, 9.244], [9.834, 4.478, 6.722], [5.58, 5.294, 9.826], [8.597, 9.584, 13.823], [9.098, 3.072, 10.454], [1.863, 9.152, 6.877], [10.144, 7.732, 7.658], [6.03, 9.548, 5.167], [9.42, 3.087, 5.917], [0.948, 4.583, 6.871], [9.185, 1.55, 6.476], [3.348, 5.159, 8.054], [6.186, 6.747, 10.081], [7.209, 9.273, 7.502], [2.166, 7.961, 5.763], [5.317, 9.896, 12.204], [0.044, 8.593, 9.002], [7.181, 2.516, 15.135], [1.078, 0.036, 7.238], [4.611, 9.432, 7.346], [5.838, 8.989, 8.3], [5.655, 7.423, 8.689], [0.667, 7.671, 20.177], [5.36, 1.029, 14.468], [1.65, 4.242, 23.911], [5.923, 0.546, 20.206], [5.684, 4.331, 20.234], [4.089, 0.733, 23.961], [9.757, 7.528, 18.522], [2.194, 8.95, 18.216], [1.685, 2.495, 21.954], [8.308, 1.446, 19.158], [1.649, 0.742, 23.907], [6.902, 7.736, 23.912], [1.824, 9.041, 15.166], [5.526, 4.236, 22.438], [0.278, 4.238, 22.435], [8.195, 5.985, 23.535], [0.535, 4.015, 20.418], [9.75, 2.882, 19.233], [5.309, 4.892, 14.76], [5.307, 2.337, 16.279], [8.128, 4.056, 19.648], [4.092, 4.235, 23.962], [5.526, 0.734, 22.439], [9.339, 0.738, 23.963], [0.632, 4.45, 15.493], [1.687, 9.486, 21.953], [9.948, 9.543, 18.541], [9.342, 4.237, 23.961], [8.382, 7.587, 20.08], [9.484, 3.164, 17.265], [9.658, 2.489, 22.145], [6.237, 1.115, 17.489], [8.272, 5.651, 15.315], [8.193, 9.484, 23.537], [9.663, 9.49, 22.148], [4.41, 2.484, 22.148], [7.15, 9.214, 19.923], [10.489, 5.539, 18.594], [6.936, 5.987, 21.952], [9.661, 5.987, 22.142], [6.076, 3.624, 17.686], [9.669, 5.112, 16.638], [5.792, 7.869, 20.297], [2.408, 2.354, 19.96], [8.192, 2.486, 23.538], [4.411, 9.484, 22.145], [6.938, 9.481, 21.954], [6.901, 4.239, 23.908], [1.651, 7.735, 23.905], [6.491, 2.456, 19.407], [1.687, 5.983, 21.949], [1.567, 5.716, 19.797], [2.776, 6.125, 18.167], [4.412, 5.984, 22.145], [0.275, 0.74, 22.438], [2.855, 0.379, 19.913], [3.634, 1.063, 16.38], [3.04, 4.362, 20.03], [1.184, 9.724, 19.756], [2.321, 7.583, 16.684], [9.343, 7.735, 23.958], [0.376, 1.04, 20.295], [0.278, 7.736, 22.433], [5.53, 7.734, 22.438], [2.942, 5.984, 23.534], [2.941, 2.486, 23.536], [4.091, 7.734, 23.962], [7.099, 5.888, 19.679], [2.943, 9.483, 23.536], [6.935, 2.485, 21.955], [6.898, 0.735, 23.908], [4.369, 4.606, 18.483], [6.528, 2.671, 12.634], [7.358, 4.374, 13.806], [1.309, 2.547, 18.325], [0.293, 0.756, 15.634], [8.535, 0.42, 16.99], [6.545, 7.289, 16.308], [5.636, 6.158, 18.283], [4.224, 8.531, 16.472], [5.656, 8.246, 14.104], [0.258, 7.156, 16.701], [7.025, 9.126, 17.939], [7.863, 0.483, 13.503], [1.561, 2.55, 16.188], [3.931, 9.864, 14.728], [9.674, 6.827, 12.269], [8.208, 6.379, 17.855], [0.898, 5.804, 13.383], [4.364, 10.222, 18.298], [2.358, 2.43, 12.276], [0.333, 1.849, 12.117]]}, "structure_after_r2SCAN": {"cell_angstrom": [10.5, 10.5, 29.0], "elements": "O O O Si O Si Si Si O O O O O O Si O Si Si O O O O O O Si O Si O O Si Si Si O Si O O O Si Si O O O O O O O O Si O O O Si O Si O O O O O O Si O Si O Si O Si O Si O Si O O O O O O O Hf O O O O O O Hf Hf Hf O Hf O Hf O O Hf O O O O O O O O O O Hf O O Hf O O O O Hf O Hf Hf O O O O Hf O Hf O O Hf O O O Hf Hf O O Hf Hf Hf Hf O Hf Hf O O Hf O Dy O O Nd Nd O O O O O O Dy Dy O O Nd Nd Dy O", "tags": "10100011111111100111100011000101010111110011101110101110000000100111000011211211212212221111122212121121122211221111222221211221111121222221222111111111111111111111", "positions_angstrom": [[5.854, 7.293, 11.398], [4.009, 0.845, 5.633], [9.804, 8.432, 10.306], [4.506, 9.771, 5.748], [3.148, 3.468, 6.1], [2.521, 4.906, 6.697], [4.039, 5.118, 9.512], [8.406, 3.008, 8.99], [10.422, 9.745, 13.145], [8.37, 9.371, 14.852], [4.506, 2.576, 18.453], [7.983, 8.658, 12.178], [3.447, 6.318, 10.38], [2.873, 3.844, 13.649], [7.012, 1.826, 13.269], [4.399, 2.02, 7.993], [7.486, 9.611, 5.939], [5.09, 2.402, 9.416], [3.824, 4.002, 16.077], [4.484, 1.228, 10.508], [7.896, 6.774, 10.049], [7.993, 0.663, 5.798], [10.472, 0.589, 6.183], [8.596, 8.468, 5.525], [6.29, 8.444, 12.441], [3.161, 6.254, 14.716], [9.773, 7.464, 6.081], [3.448, 8.718, 5.037], [9.188, 4.302, 8.21], [4.719, 10.111, 10.687], [3.411, 1.947, 6.696], [3.866, 4.801, 14.591], [0.634, 7.739, 5.192], [1.198, 10.368, 14.041], [2.069, 1.305, 7.354], [1.774, 7.455, 12.021], [1.131, 4.21, 11.352], [8.871, 7.466, 11.187], [10.32, 3.182, 11.521], [2.403, 0.742, 13.282], [2.666, 6.396, 5.989], [0.243, 10.16, 8.578], [1.628, 7.876, 9.318], [4.012, 3.547, 10.053], [9.665, 3.739, 12.889], [9.349, 5.873, 6.008], [5.914, 9.853, 9.635], [2.541, 7.68, 10.666], [3.497, 9.082, 10.568], [8.902, 1.745, 8.076], [6.693, 2.739, 9.16], [9.834, 4.478, 6.722], [5.678, 5.227, 9.672], [8.829, 9.802, 13.396], [9.09, 3.127, 10.419], [1.863, 9.152, 6.877], [10.144, 7.732, 7.658], [6.03, 9.548, 5.167], [9.42, 3.087, 5.917], [0.948, 4.583, 6.871], [9.185, 1.55, 6.476], [3.348, 5.159, 8.054], [6.297, 6.67, 9.959], [7.209, 9.273, 7.502], [2.166, 7.961, 5.763], [5.438, 9.813, 12.115], [0.203, 8.554, 8.96], [7.503, 2.676, 14.609], [1.078, 0.036, 7.238], [4.611, 9.432, 7.346], [5.838, 8.989, 8.3], [5.655, 7.423, 8.689], [0.939, 7.799, 19.582], [5.628, 1.265, 13.918], [1.872, 4.371, 23.359], [6.077, 0.677, 19.682], [5.928, 4.484, 19.702], [4.311, 0.862, 23.409], [10.045, 7.666, 17.903], [2.485, 9.18, 17.675], [1.907, 2.625, 21.402], [8.464, 1.365, 18.862], [1.871, 0.871, 23.355], [7.123, 7.866, 23.36], [2.159, 9.189, 14.652], [5.748, 4.366, 21.886], [0.5, 4.368, 21.883], [8.416, 6.114, 22.983], [0.714, 4.147, 19.863], [9.95, 2.772, 18.924], [5.438, 4.604, 14.246], [5.605, 2.614, 15.703], [8.384, 4.131, 19.089], [4.313, 4.364, 23.41], [5.748, 0.864, 21.887], [9.561, 0.867, 23.411], [0.69, 4.503, 15.334], [1.909, 9.616, 21.401], [10.158, 9.705, 18.029], [9.564, 4.366, 23.409], [8.674, 7.753, 19.547], [9.527, 2.907, 16.924], [9.88, 2.619, 21.593], [6.52, 1.368, 16.962], [8.39, 5.582, 14.988], [8.415, 9.614, 22.985], [9.885, 9.619, 21.596], [4.632, 2.614, 21.596], [7.514, 9.415, 19.409], [10.74, 5.677, 17.971], [7.158, 6.117, 21.4], [9.883, 6.117, 21.59], [6.313, 3.841, 17.164], [9.574, 4.852, 16.404], [6.138, 8.003, 19.766], [2.669, 2.502, 19.436], [8.414, 2.616, 22.986], [4.633, 9.613, 21.593], [7.159, 9.611, 21.402], [7.123, 4.368, 23.356], [1.873, 7.865, 23.353], [6.704, 2.577, 18.869], [1.909, 6.113, 21.397], [1.77, 5.838, 19.239], [3.029, 6.312, 17.687], [4.633, 6.114, 21.593], [0.497, 0.87, 21.886], [3.081, 0.538, 19.414], [3.922, 1.258, 15.868], [3.249, 4.505, 19.508], [1.444, 9.847, 19.199], [2.602, 7.755, 16.2], [9.565, 7.864, 23.406], [0.574, 1.145, 19.787], [0.5, 7.865, 21.881], [5.751, 7.864, 21.886], [3.164, 6.113, 22.982], [3.163, 2.616, 22.984], [4.313, 7.863, 23.41], [7.33, 6.081, 19.196], [3.164, 9.613, 22.984], [7.157, 2.615, 21.403], [7.12, 0.865, 23.356], [4.603, 4.783, 17.992], [6.802, 2.878, 12.107], [7.677, 4.614, 13.234], [1.502, 2.616, 17.84], [0.52, 0.837, 15.164], [8.778, 0.623, 16.542], [6.76, 7.582, 16.013], [5.863, 6.337, 17.792], [4.537, 8.745, 16.073], [5.909, 8.145, 13.91], [0.608, 7.521, 16.194], [7.223, 9.34, 17.451], [8.096, 0.642, 12.899], [1.848, 2.6, 15.722], [4.224, 10.102, 14.369], [9.28, 6.38, 12.267], [8.445, 6.52, 17.378], [0.889, 5.638, 13.258], [4.642, 10.487, 17.81], [2.586, 2.497, 11.872], [0.621, 1.796, 11.535]]}, "notes_on_the_results": {"known_limit": "Where our DFT code holds a lanthanide's 4f shell in the core, it uses pslibrary's PAW files with an added f projector. That projector was set by agreement with VASP, so a repeat in VASP isn't wholly independent. "}, "run_times": ["melt and quench of 2 cells with the learned potential PET-MAD, 64 runs (164 atoms): 3,372 to 6,911 s each on 4 vCPUs (AMD EPYC).", "r²SCAN relaxation in our DFT code, 128 runs (164 atoms): 130 to 1,704 s each on 16 vCPUs (AMD EPYC, Intel Xeon).", "HSE06 single point in our DFT code, 4 runs (164 atoms): 450 to 790 s each on 16 vCPUs (AMD EPYC)."]}